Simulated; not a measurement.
{"formula": "Sr2DyCu2GaO7", "space_group": "Ima2", "property": "surface energy and band edges", "of": {"face": "(4 1 1)", "terminations": ["Sr, with Cu2O4 (out of Cu2O5) at 0.46 Å and Dy2O at 1.21 Å beneath it as cut", "O, with O (out of Cu2O5) at 0.26 Å and Sr at 0.87 Å beneath it as cut"]}, "method": {"name": "r²SCAN on a slab", "program": "our DFT code", "known_error": "Magnets with a gap are untested, and on ten faces of other crystals ionisation energies were on average 0.8 eV too low in r²SCAN and 0.4 eV off in HSE06, and up to 1.7 and 1.1 too low."}, "notes": ["The slab was started in the crystal's magnetic order, and no other was tried at the face.", "The band edges given are the crystal's own.", "The surface stress is rough: in our test on one face of a metal, it went from 0.8 to 1.9 N/m with the mesh and the thickness.", "The moments are sizes, for each element's outermost atoms, however deep those lie. Each is within a sphere whose radius is about 0.4 of its atom's shortest bond, so a change in that bond at the face changes the value by that alone.", "The cut isn't flat, but goes round some atoms.", "The cut breaks 18.0 Sr–O (2.45 to 3.09 Å), 5.7 Cu–O (1.92 to 2.42 Å), 3.8 Dy–O (2.36 to 2.43 Å) and 0.9 Ga–O (1.89 Å) bonds per nm², for the two new faces together.", "The slab's two sides differ, so its energy and stress are their means, and any pair of numbers is in the order of the terminations.", "The slab's atoms weren't shaken in DFT, so any distortion that orders the orbitals at the face may have been missed. In our tests with a U on six faces whose ions have a choice of orbitals, shaking lowered two surface energies, by 12 and 23%.", "The band edges leave out the 4f levels of Dy, which may really lie in the gap and set the ionisation energy or the affinity.", "The slab is bare and stoichiometric. A learned potential (PET-OMat) chose its cut and starting positions, from which r²SCAN relaxed it, with its middle held. A reconstruction may have been missed.", "The remaining notes are on the crystal's structure and ground state.", "Dy is calculated as trivalent, with its 4f electrons held in the core, so their moment and levels are left out. Its PAW file is pslibrary's, regenerated with an added f projector that was set by agreement with VASP.", "A non-collinear magnetic order, of which none was calculated, may be lower.", "r²SCAN can choose the wrong magnetic order, or give one to a crystal that really has none."], "caution": "Some of these results are doubtful; see the notes after them.", "structure": {"cell": {"a": 22.895, "b": 5.457, "c": 5.366}, "sites": [["Sr", "8c", 0.1507, 0.0151, 0], ["Dy", "4a", 0, 0, 0.0025], ["Cu", "8c", 0.0709, 0.5007, 0.0029], ["Ga", "4b", 0.25, 0.5699, 0.9598], ["O", "4b", 0.25, 0.6165, 0.6093], ["O", "8c", 0.0618, 0.2462, 0.2494], ["O", "8c", 0.0641, 0.753, 0.7561], ["O", "8c", 0.176, 0.0411, 0.5239]], "relaxed_in": "r²SCAN", "starting_structure": "a calculated one from the Materials Project", "slab": {"atoms": 156, "thickness_A": 19.1, "surface_cell": {"a": 7.65, "b": 14.26, "gamma": 75.0}}}, "values": {"mean_surface_energy_J_per_m2": 1.13, "ionisation_energy_eV": [4.56, 4.53], "electron_affinity_eV": [4.09, 4.06], "work_function_eV": [4.38, 4.36], "mean_tensile_surface_stress_averaged_over_directions_N_per_m": 1.3, "outer_atoms_move_out_from_slab_middle_A": [{"Sr": -0.35}, {"O": -0.47}], "moment_within_spheres_of_topmost_atoms_μB": [{"Cu": 0.43}, {"Cu": 0.4}], "their_moment_within_spheres_in_the_crystal_μB": [{"Cu": 0.5}, {"Cu": 0.5}]}, "ground_state": {"method": "r²SCAN", "program": "our DFT code", "energy_above_hull_meV_per_atom": 0, "magnetic_order_without_4f_moments": "antiferromagnetic"}, "notes_on_the_results": {"notes": ["The slab has next to no gap. That may be because its faces have states of their own or charge passes between them, but also because its d or f electrons have filled other orbitals than in the crystal, so all its values are doubtful.", "A calculation of the band edges in HSE06 failed.", "The remaining notes are on the crystal's structure and ground state.", "Without a U, the gap in r²SCAN of a compound with moments on an open d shell can be several times too narrow."]}, "run_times": {"this_property": ["The learned potential PET-OMat, first guess at the structure, which DFT may not use (26 atoms): 9 s on 4 vCPUs (AMD EPYC).", "The learned potential PET-OMat, screening and relaxations of candidate slabs, 7 runs: from 64 s (at most 96 atoms, 1 face) to 6.4 min (at most 200 atoms, 8 faces) on 16 vCPUs, summing to 18 min.", "Our DFT code, r²SCAN single point, 31 runs (spin-polarised): from 67 s (78 atoms, 8 k-points, cell with vacuum) to 45 min (104 atoms, 32 k-points, cell with vacuum) on 16 vCPUs, summing to 5.5 h.", "Our DFT code, r²SCAN single point, 9 runs (spin-polarised, cell with vacuum): from 11 min to 36 min (both of those: 130 atoms, 44 k-points) on 32 vCPUs, summing to 3.2 h.", "Our DFT code, r²SCAN relaxation in a fixed cell, 8 runs (spin-polarised, cell with vacuum): from 2.3 min (78 atoms, 10 k-points, 7 steps) to 18 min (104 atoms, 15 k-points, 5 steps) on 16 vCPUs, summing to 73 min.", "Our DFT code, r²SCAN relaxation in a fixed cell, 4 runs (spin-polarised, cell with vacuum): from 23 min (130 atoms, 21 k-points, 8 steps) to 32 min (156 atoms, 15 k-points, 6 steps) on 32 vCPUs (Intel Xeon), summing to 1.8 h.", "Our DFT code, HSE06 single point with band energies (26 atoms, 25 k-points, bands at 5 k-points, spin-polarised): 24 min on 16 vCPUs (AMD EPYC).", "Our DFT code, r²SCAN single point with band energies (26 atoms, 25 k-points, bands at 1 k-point, spin-polarised): 82 s on 4 vCPUs (Intel Xeon).", "Our DFT code, r²SCAN single point with band energies (156 atoms, 32 k-points, bands at 17 k-points, spin-polarised, cell with vacuum): 37 min on 32 vCPUs (Intel Xeon).", "Our DFT code, r²SCAN single point with band energies (26 atoms, 64 k-points, bands at 1 k-point, spin-polarised): 40 s on 16 vCPUs (Intel Xeon).", "Our DFT code, HSE06 single point, with its SCF unconverged, 4 runs (78 atoms, 8 k-points, spin-polarised, cell with vacuum): 36 min to 1.8 h each on 32 vCPUs (Intel Xeon), summing to 4.3 h.", "Our DFT code, HSE06 single point, unfinished (78 atoms, 8 k-points, spin-polarised, cell with vacuum): 5.0 h on 32 vCPUs (Intel Xeon).", "Our DFT code, HSE06 single point, out of memory (104 atoms, 6 k-points, spin-polarised, cell with vacuum): 64 s on 16 vCPUs (Intel Xeon).", "Together these used 596 vCPU-hours.", "These runs were for 8 cuts of its faces together."]}}